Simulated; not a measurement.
{"property": "binding energies and charge levels of a defect pair", "host": "zinc-blende GaSb", "formula": "GaSb", "space_group": "F-43m", "defect": "Be on a site of Ga next to Te on a site of Sb", "symbol": "Be_Ga–Te_Sb", "method": "The defects' values and the gaps are calculated by DFT, and not measured. The main ones are the hybrid HSE06's, with r²SCAN's beside them where those were obtained. The program is the DFT code, a plane-wave PAW code, at 420 eV, with one mean-value k-point in each supercell. In every functional the cell is held at r²SCAN's lattice, and the host's sites and the distances between them are r²SCAN's. At each charge r²SCAN relaxed many starts in the small cell (sites, bonds made or broken, spins and random moves), and the best of those in the main cell. HSE06 then relaxed the best few at the charges that might be stable, with further starts where a carrier might settle on one atom. In the main cell the lowest states' energies add r²SCAN's change from that k-point to a 2×2×2 mesh. Charged cells have Kumagai and Oba's correction (Phys. Rev. B 89, 195205), by our own code, with the static permittivity. Band edges are the perfect crystal's in the same functional, a hybrid's from a coarse mesh plus r²SCAN's change to a fine one, and they aren't shifted to the measured gap. As a check of the size, r²SCAN's lowest structures were relaxed again in the large cell. There is no spin–orbit coupling, dispersion term or vibrational energy. Each run's spin is collinear and fixed. Open shells with no net spin were tried only on dangling bonds in a covalent crystal, or where some moments had turned over by themselves. Holes on separate anions were mostly tried only with parallel spins, so their net spin is undecided.", "known_error": "Against 60 measured levels of pairs, most of them in Si and none a deep one in an oxide, this method's HSE06 missed by 0.09 eV on average and by at most 0.42, so close levels or spins may be in the wrong order, and 14 of the 60 came out metastable or at or beyond a band's edge. Against 18 measured binding energies HSE06 missed by 0.21 eV on average and by at most 0.74, nearly always binding too strongly. Other functionals' values weren't checked against measurements. Levels in wide-gap oxides and nitrides are probably less sure, since they move with the share of exact exchange. The large cell moved about 95% of r²SCAN's levels and bindings by 0.09 eV or less, though it tends to move a layered host's further. Searching 61 defects again, with three times the random moves, found a lower state in HSE06 for 5 of them, by 0.2 to 0.5 eV, and at 7 of 183 stable charges.", "definitions": "The two parts are nearest neighbours of their kinds of site, and an interstitial lies beside its partner or on an atom beside it. A binding energy is the separate parts' energy less the pair's, so it's positive where they attract. At a fixed charge the parts share it in the cheapest way that their counted states allow, which may leave a hole (h⁺) or an electron (e⁻) to the crystal. At a given Fermi level each has its own stable charge, and electrons come and go at that level. A neutral defect is the lowest of its neutral state and its charged ones with their carriers given to the crystal, at the band's edge or self-trapped. Each charge has the lowest sites, shape and spin that were found for it, so a level may join states on unlike sites. Levels are thermodynamic. Stable charges, structures and unlabelled values are HSE06's. A level at or just beyond an edge is of a localised state, and may lie inside the real gap, above all where HSE06's is too narrow. Another functional's values are for the same charges, from its own valence band, and may lie outside its own gap. They're left out where no such state was obtained in it, or its lowest isn't counted. A state isn't counted if a carrier has over 30% of its weight spread on the far half of the atoms, so shallow, hydrogen-like levels are missing, and such a donor or acceptor shows as charged across the gap. Nor is one in which the host breaks down at an extreme charge, by joining its anions with more holes than the parts bring or by further atoms leaving their sites, though most that have a milder charge's shape do count, as do most pairs with v_O at +2. Such states weren't searched in full. A state's energy is its cell's less the perfect cell's, with its electrons exchanged at the valence band's top and no reservoir for its atoms. Its nearest atoms are in Å from its middle. An atom's moment is the spin in its share of the cell, which can be a neighbour's dangling bond's. A small v is a vacancy.", "notes_with_values_in_HSE06_unless_they_name_another_method": [], "band_gap_eV": {"HSE06": 0.76, "r2SCAN": 0.41}, "binding_energies": {"at_fixed_charge": [{"reaction": "Be_Ga(-1) + Te_Sb(+1) → Be_Ga–Te_Sb(0)", "binding_eV": {"HSE06": 0.34, "r2SCAN": 0.34, "r2SCAN_in_the_large_cell": 0.34}}], "by_fermi_level_in_HSE06": [{"fermi_level": "the valence band's top", "reaction": "Be_Ga(-1) + Te_Sb(+1) → Be_Ga–Te_Sb(0)", "binding_eV": {"HSE06": 0.34}}, {"fermi_level": "mid-gap", "reaction": "Be_Ga(-1) + Te_Sb(+1) → Be_Ga–Te_Sb(0)", "binding_eV": {"HSE06": 0.34}}, {"fermi_level": "the conduction band's bottom", "reaction": "Be_Ga(-1) + Te_Sb(+1) → Be_Ga–Te_Sb(0)", "binding_eV": {"HSE06": 0.34}}], "between_neutral_defects_in_HSE06": {"binding_eV": {"HSE06": 1.1}, "with_their_carriers_in_the_crystal": ["Be_Ga(-1)", "Te_Sb(+1)"]}, "further_apart_in_r2SCAN": {"charge": 0, "about": "Some pairings beyond nearest neighbours, on the nearest pair's kinds of site, each relaxed once at its spin, with no search. A negative energy means that it's bound more strongly.", "pairings": [{"sites_apart_Å": 5.09, "energy_above_the_nearest_pair_eV": {"r2SCAN": 0.15}}]}}, "stable_charges_in_HSE06": [0], "charge_transition_levels": [], "parts_alone": {"Be_Ga": {"stable_charges_in_HSE06": [-1], "charge_transition_levels": []}, "Te_Sb": {"stable_charges_in_HSE06": [1], "charge_transition_levels": []}}, "states": [{"method": "HSE06, with r²SCAN's change to the finer mesh in its energy", "charge": 0, "stable_for_fermi_levels_eV": [0.0, 0.76], "net_spin_μB": 0, "structure": "One Be lies on a 4-fold site of Ga, with 3 Sb at 2.47 Å and 1 Te at 2.55 Å. One Te lies on a 4-fold site of Sb, with 1 Be at 2.55 Å and 3 Ga at 2.75 Å. Those two atoms are 2.55 Å apart.", "energy_eV": {"HSE06": 3195.082}, "of_which_Kumagai_Oba_correction_eV": 0, "nearest_atoms": ["Be 0.74 -0.74 0.74", "Te -0.74 0.74 -0.74", "Sb 2.15 0.71 2.15", "Sb 2.15 -2.15 -0.71", "Sb -0.71 -2.15 2.15", "Ga 0.77 2.37 -2.37", "Ga -2.37 -0.77 -2.37", "Ga -2.37 2.37 0.77"]}], "search": {"charges_tried": [-2, -1, 0, 1, 2], "r2SCAN_relaxations_in_the_small_cell": 190, "r2SCAN_relaxations_in_the_main_cell": 13, "HSE06_relaxations": 1}, "host_crystal": {"lattice": "relaxed in r²SCAN", "primitive_cell_Å": ["3.0663 -3.0663 0.0000", "-3.0662 0.0000 -3.0659", "3.0663 3.0663 0.0000"], "atoms_Å": ["Ga 3.0663 3.0663 0.0000", "Sb 1.5332 -1.5332 -1.5330"], "static_permittivity_in_r2SCAN_xx_yy_zz": [16.8, 16.8, 16.8], "supercells": {"small": {"atoms": 64, "nearest_image_Å": 12.3}, "main": {"atoms": 216, "nearest_image_Å": 18.4, "matrix": [[3, 6, 3], [3, 0, 3], [3, 0, -3]], "k_point": [0.23, -0.23, -0.25]}, "large": {"atoms": 384, "nearest_image_Å": 24.5}}}, "run_times": ["search of many r²SCAN relaxations, four at a time, in the small cell, 9 runs (64 atoms): 730 to 2,766 s each on 16 vCPUs (AMD EPYC).", "r²SCAN relaxation, in the main cell, 15 runs: 6 to 25 s each on one H100.", "HSE06 band edges, in the primitive cell (2 atoms): 10 s on 32 vCPUs (AMD EPYC).", "r²SCAN band edges, in the primitive cell, 2 runs (2 atoms): 6 to 26 s each on 32 vCPUs (AMD EPYC).", "HSE06 relaxation, in the main cell, 2 runs: 19 to 22 s each on one H100.", "r²SCAN single point, in the main cell on 2×2×2 k-points, 7 runs: 13 to 14 s each on one H100.", "r²SCAN single point, in the main cell: 6 s on one H100.", "r²SCAN relaxation, in the large cell, 2 runs: 14 to 21 s each on one H100."]}